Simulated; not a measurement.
{"formula": "RuAg2Zn5", "space_group": "I4/mmm", "property": "optical response and colour of a metal", "method": {"name": "r²SCAN", "program": "dft", "known_error": "In our tests on 21 metals, its reflectance near 633 nm missed the measured one by 4 percentage points in the median, but by 19 to 28 in copper, TiN and AuAl₂, and in an earlier test by 38 in VN."}, "notes": ["The spectrum is that of independent particles, without local fields or spin–orbit coupling. The free electrons' damping isn't calculated, but taken as 0.1 eV. The transitions between bands are smeared by 0.1 eV, and their lifetimes, which would smooth peaks and dips, are left out.", "A reflectance is a flat surface's at normal incidence, and the colour is that of its mirror reflection in daylight. They and ε are means over polarisations. The film is free-standing and has that mean ε, and the sunlight is AM1.5G. The sphere is far smaller than the wavelength, and a value for a range is a mean over photon energy. The dip is the lowest clear local minimum from 390 to 750 nm, and its place is only rough.", "r²SCAN puts the filled d bands of Ag too high, so any transitions from them begin too low, in a true metal by some tenths of an eV.", "The lowest plasmon is taken as the first energy at which ε₁ rises through zero with an ε₂ under 2, or under 5 if that zero is sharp. The strongest peak of energy loss can lie far higher. Over 8 eV ε₁ often grazes zero, so the plasmon can be many eV wide, and another zero could have counted. Its energy hasn't been tested against measurement."], "structure": {"cell": {"a": 3.907, "c": 15.199}, "sites": [["Ru", "2a", 0, 0, 0], ["Ag", "4e", 0, 0, 0.2407], ["Zn", "2b", 0, 0, 0.5], ["Zn", "8g", 0, 0.5, 0.1172]], "relaxed_in": "r²SCAN", "starting_structure": "a calculated one from the Alexandria database"}, "values": {"unscreened_plasma_energy_of_free_electrons_eV": 4.74, "least_unscreened_plasma_energy_over_polarisations_eV": 4.05, "polarisation_of_plasmon_and_onset": "across c", "lowest_plasmon_eV": 12.45, "interband_onset_eV": null, "reflectance_percent": {"450 nm": 51, "550 nm": 45, "633 nm": 49, "650 nm": 50}, "permittivity_at_633_nm": {"ε1": 0.8, "ε2": 17}, "dip_in_reflectance": {"wavelength_nm": 520, "reflectance_percent": 44}, "interband_ε2": {"0.5 eV": 86, "0.75 eV": 33, "1 eV": 26, "1.25 eV": 22, "1.5 eV": 19, "2 eV": 16, "3 eV": 16, "5 eV": 7.8}, "colour_CIELAB": {"L*": 74, "a*": 4, "b*": -5, "C*": 7}, "sunlight_absorbed_by_an_opaque_piece_percent": 41, "daylight_through_a_10_nm_film_percent": 27, "width_of_hyperbolic_range_eV": 0.0, "absorption_of_a_small_sphere_in_water_um2_per_um3": {"400 to 700 nm": 14, "700 to 1350 nm": 6.3}, "mean_interband_ε2_from_800_to_2500_nm": 32}, "ground_state": {"method": "r²SCAN", "program": "dft", "energy_above_hull_meV_per_atom": 32, "magnetic_order": "none"}, "notes_on_the_results": {"notes": ["The free electrons' plasma energy is 4.74 eV (5.0 across c and 4.1 along c). The plasmon is given for light polarised across c, where the crystal conducts best. That polarisation's ε₁ first rises through zero at 2.01 eV, but with an ε₂ of 11 that is too damped to count as a plasmon. The lowest zero that is sharp, or has little loss, is the plasmon at 12.45 eV.", "Up to 8 eV, the mean ε₂ of the transitions between bands has a local peak of 21 at 2.6 eV. For light polarised across c, the ε₂ of the transitions between bands is already over 1 at 0.3 eV, the lowest energy that is looked at, so no onset is given. A clear window, in which it stays under 1 just above the plasmon, is looked for only where the plasmon lies under 5 eV.", "At 633 nm, by axis, ε is −0.78 + 11i across c and 4.0 + 29i along c. Depending on the polarisation, it reflects 45% across c and 57% along c, a contrast of 12 points.", "Between 0.5 and 5 eV, a small sphere of it in water absorbs with its most prominent peak at 2.00 eV, where its cross-section for each volume is 15 μm² per μm³ and ε is −0.14 + 11i for the polarisation that absorbs most. By 5 eV that cross-section has risen further, to 70. The sphere's plasmon needs ε₁ near −3.5 and a small ε₂.", "From 0.86 eV to 2.00 eV, ε₁ is negative for one polarisation and positive for another, and that is the widest of several such stretches. But to count as hyperbolic it has to be larger in size than ε₂ in both, and no such range is 0.05 eV wide. Within that stretch it comes nearest at 1.60 eV, where ε is −7.5 + 14i across c and 6.3 + 28i along c."]}, "run_times": {"this_property": ["r²SCAN single point with independent-particle optics (8 atoms, 512 k-points, 102 bands, k·p interpolation between the k-points): 67 s on 4 vCPUs (AMD EPYC)."]}}